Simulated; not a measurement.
{"formula": "Ca3LaSb3", "space_group": "P2_13", "property": "Mössbauer parameters", "of": {"nucleus": "121Sb"}, "method": {"name": "r²SCAN+rVV10", "program": "dft", "known_error": "In our tests its isomer shifts missed 16 measured ones by 0.5 mm/s on average, and its quadrupole couplings missed 83 measured ones of various elements, three of them Sb's, by 10% in the median."}, "notes": ["The parameters are for atoms at rest. Velocities are for the γ ray of 37.13 keV. The coupling is eQVzz, for the ground level's tabulated quadrupole moment Q of −543 mb (Stone, IAEA, INDC(NDS)-0833, 2021).", "The isomer shift is against InSb, from the density at the nucleus by a straight line that is fitted to the measured shifts of 16 sites. In our tests that line put InSb itself at +0.47 mm/s, and not at zero. How well it ranks similar crystals hasn't been tested.", "Spin–orbit coupling is left out, which can move the gradients at and beside Sb. In our tests it moved some heavy elements' by next to nothing, and Bi's in Bi₂Se₃ by over half.", "Where the asymmetry is near 1, the signs and Vzz's axis say little.", "The remaining notes are on the crystal's structure and ground state.", "Without spin–orbit coupling, a narrow gap in r²SCAN+rVV10 of a compound of Sb, Te, Hg or Tl can be too wide as well as too narrow.", "With spin–orbit coupling a gap in r²SCAN+rVV10 is usually too narrow, so it needn't be nearer the real one than the gap without."], "caution": "The crystal's structure or ground state is in some doubt; see the notes after the results.", "values": {"sites": {"Sb": {"isomer_shift_mm_per_s": 1.36, "quadrupole_coupling_mm_per_s": -3.15, "Vzz_1e21_V_per_m2": 7.18, "asymmetry": 0.86, "Vzz_axis": "at 71° to its shortest bond (to Ca)"}}}, "structure": {"cell": {"a": 9.532}, "sites": [["Ca", "4a", 0.0711, 0.0711, 0.0711], ["Ca", "4a", 0.5744, 0.5744, 0.5744], ["Ca", "4a", 0.8204, 0.8204, 0.8204], ["La", "4a", 0.3194, 0.3194, 0.3194], ["Sb", "12b", 0.0019, 0.7498, 0.1233]], "relaxed_in": "r²SCAN+rVV10", "starting_structure": "a calculated one from the Alexandria database"}, "ground_state": {"method": "r²SCAN+rVV10", "program": "dft", "energy_above_hull_meV_per_atom": 0, "magnetic_order": "none"}, "notes_on_the_results": {"notes": ["By Löwdin's projections, Sb's valence shell holds 1.56 s and 4.14 p electrons, of which the p orbital along the axis of Vzz holds 1.36 electrons, and the two across it 1.39 each on average. These counts move charge from anions to cations, so they compare only between sites with like neighbours, and to about 0.03 electron. In our tests an imbalance of under 0.2 electron followed the gradient poorly. In a few test crystals an s electron was worth about −19 mm/s of shift, and a p electron +1.", "The remaining notes are on the crystal's structure and ground state.", "An estimate puts this formula's other structure higher. It rests on a stored DFT result in the DFT code's r²SCAN+rVV10.", "The ground state's band edges weren't searched for again with spin–orbit coupling, so its gap with that may be too wide."]}, "run_times": {"this_property": ["r²SCAN+rVV10 single point with electric field gradients (28 atoms, 54 k-points): 22 s on 16 vCPUs (AMD EPYC).", "r²SCAN+rVV10 single point (28 atoms, 54 k-points): 29 s on 16 vCPUs (AMD EPYC).", "Together these used 14 vCPU-minutes."]}}